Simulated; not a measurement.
{"formula": "C17H12ClNO", "space_group": "P-1", "property": "spin–orbit splittings at the band edges", "method": {"name": "r²SCAN with spin–orbit coupling", "program": "dft", "known_error": "In our tests on 11 semiconductors with no atom heavier than tellurium, r²SCAN's split-off energies were typically 5% under the measured ones (in Carrier and Wei, arXiv:cond-mat/0403409), while its gaps are usually too narrow, and its spin splittings have had only one test against measurement (Sakano et al., arXiv:1205.3005)."}, "notes": ["The bands, and so the gap, were made self-consistent with spin–orbit coupling, with no atom moved.", "The crystal has an inversion, which with time reversal keeps every level twofold, so no band's spins are split.", "Coordinates of k are in the reciprocal axes of the conventional cell.", "The remaining notes are on the crystal's structure and ground state.", "In a crystal of molecules, the gap in r²SCAN+rVV10 was typically 35 to 45% narrower than by G₀W₀ in our tests."], "values": {"r²SCAN_gap_without_the_coupling_eV": 2.66, "r²SCAN_gap_with_the_coupling_eV": 2.66, "valence_top_at": "zone-boundary point k = (0.5, 0.5, 0)", "conduction_bottom_at": "near k = (−0.29, 0.12, 0.12)", "valence_spin_splitting_meV": 0, "valence_spin_splitting_coefficient_α_eV_Å": 0, "conduction_spin_splitting_meV": 0, "conduction_spin_splitting_coefficient_α_eV_Å": 0}, "structure": {"cell": {"a": 7.114, "b": 8.694, "c": 10.382, "alpha": 93.39, "beta": 95.69, "gamma": 88.73}, "sites": [["C", "2i", 0.0132, 0.2532, 0.0617], ["C", "2i", 0.0336, 0.7374, 0.0731], ["C", "2i", 0.0688, 0.3277, 0.3431], ["C", "2i", 0.0811, 0.3443, 0.857], ["C", "2i", 0.108, 0.3267, 0.4767], ["C", "2i", 0.1697, 0.3269, 0.1221], ["C", "2i", 0.2056, 0.8122, 0.1356], ["C", "2i", 0.2147, 0.8747, 0.2635], ["C", "2i", 0.2163, 0.3287, 0.2632], ["C", "2i", 0.2462, 0.418, 0.9174], ["C", "2i", 0.294, 0.3278, 0.5328], ["C", "2i", 0.3641, 0.822, 0.0673], ["C", "2i", 0.3769, 0.9451, 0.3217], ["C", "2i", 0.4029, 0.3309, 0.3199], ["C", "2i", 0.4405, 0.3294, 0.4536], ["C", "2i", 0.4673, 0.0485, 0.7486], ["C", "2i", 0.4721, 0.109, 0.8754], ["H", "2i", -0.0084, 0.3291, 0.5368], ["H", "2i", 0.0468, 0.3596, 0.7547], ["H", "2i", 0.0765, 0.6667, 0.6995], ["H", "2i", 0.0714, 0.8132, 0.8817], ["H", "2i", 0.0917, 0.8724, 0.3171], ["H", "2i", 0.3253, 0.3313, 0.6373], ["H", "2i", 0.3492, 0.1024, 0.9283], ["H", "2i", 0.3617, 0.7711, 0.9692], ["H", "2i", 0.3806, 0.9963, 0.4194], ["H", "2i", 0.4058, 0.4544, 0.0914], ["H", "2i", 0.4143, 0.6694, 0.5034], ["H", "2i", 0.4809, 0.6671, 0.7398], ["O", "2i", 0.3556, 0.4939, 0.8595], ["N", "2i", 0.2825, 0.4033, 0.0497], ["Cl", "2i", 0.2603, 0.9637, 0.6773]], "relaxed_in": "r²SCAN+rVV10", "starting_structure": "a measured one from the Crystallography Open Database"}, "ground_state": {"method": "r²SCAN+rVV10", "program": "dft", "energy_above_hull_meV_per_atom": 215, "magnetic_order": "none"}, "notes_on_the_results": {"notes": ["Without the coupling, neither edge is a threefold level that lies clear of the other bands, so no split-off energy is given.", "The remaining notes are on the crystal's structure and ground state.", "Its volume ends 7% smaller than in the measured structure from which it began. The calculation leaves out thermal and zero-point expansion."]}, "run_times": {"this_property": ["r²SCAN single point, 2 runs (64 atoms): 11 s (18 k-points) and 13 s (72 k-points) on 16 vCPUs.", "r²SCAN single point with band energies, 3 runs (64 atoms, 18 k-points): from 15 s (bands at 15 k-points) to 38 s (bands at 96 k-points) on 16 vCPUs (Intel Xeon), summing to 73 s.", "r²SCAN+SOC single point with band energies (64 atoms, 18 k-points, with a search for the band edges over many further k-points): 26 s on 16 vCPUs (Intel Xeon).", "Together these used 33 vCPU-minutes."]}}